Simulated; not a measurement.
{"formula": "Gd2GeBr2", "space_group": "P-3m1", "property": "one free layer's structure and bands, and the energy to peel it off the crystal", "method": {"name": "r²SCAN+rVV10, with HSE06 for the gap that is marked so", "program": "dft", "known_error": "Layers with moments or a Hubbard U are all but untested against measurement, and in our tests of r²SCAN+rVV10 on others its exfoliation energies lay within the wide scatter of measurements for three crystals and 35% under the one measurement for a fourth, the gaps of 11 monolayers were on average a fifth narrower than tunnelling spectra give on a substrate (which itself narrows them), and the ionisation energies of three dichalcogenides were within 0.15 eV of the usual values on a substrate, so that with the narrow gaps their affinities came out 0.4 to 0.6 eV too large, while wide-gap BN's ionisation energy was 1.5 eV too small. Those tests were all without HSE06."}, "notes": ["The gap is called direct or indirect in the zone of the layer's magnetic cell.", "The layer's values leave out spin–orbit coupling.", "The free layer keeps the order of spins that it has within the crystal, and no other was tried.", "The shortest contact between the crystal's layers is Br–Br.", "The layer was relaxed with about 14 Å of vacuum between its images, keeping its symmetry, and wasn't tested for distortions or unstable vibrations. Its cell is converged to about 0.3% by its stress, with any steps made between relaxations in fixed cells.", "The space group and the ground state are the bulk crystal's, as are the sizes of the errors in the later notes, though their warnings about the method hold for the layer too.", "The remaining notes are on the crystal's structure and ground state.", "r²SCAN+rVV10 can choose the wrong magnetic order, or give one to a crystal that really has none."], "caution": "Some of these results are doubtful; see the notes after them.", "structure": {"free_layer": {"layer_group_in_its_standard_setting": "p-3m1", "cell": {"a": 4.162, "b": 7.219, "gamma": 90.0}, "columns": ["element", "x", "y", "height_Å", "moment_within_its_sphere_μB"], "atoms": [["Gd", 0.0, 0.6668, -1.617, -7.04], ["Gd", 0.5, 0.1668, -1.617, 7.04], ["Gd", 0.0, 0.3332, 1.617, 7.04], ["Gd", 0.5, 0.8332, 1.617, -7.04], ["Ge", 0.0, 0.0, 0.0, 0.0], ["Ge", 0.5, 0.5, 0.0, 0.0], ["Br", 0.0, 0.3338, -3.376, -0.01], ["Br", 0.5, 0.8338, -3.376, 0.01], ["Br", 0.0, 0.6662, 3.376, 0.01], ["Br", 0.5, 0.1662, 3.376, -0.01]], "relaxed_in": "r²SCAN+rVV10"}, "bulk_crystal": {"cell": {"a": 4.165, "c": 9.822}, "sites": [["Gd", "2d", "1/3", "2/3", 0.1644], ["Ge", "1a", 0, 0, 0], ["Br", "2d", "1/3", "2/3", 0.6574]], "relaxed_in": "r²SCAN+rVV10", "starting_structure": "a calculated one from the Materials Project"}}, "values": {"exfoliation_energy_meV_per_Å2": 13.0, "exfoliation_energy_meV_per_atom": 39, "layer_band_gap_eV": 0.43, "layer_gap_is_direct": true, "layer_valence_top_at": "Γ", "layer_conduction_bottom_at": "Γ", "layer_band_gap_hse06_eV": 0.58, "layer_ionisation_energy_eV": 4.76, "layer_electron_affinity_eV": 4.33, "layer_magnetic_order": "antiferromagnetic", "layer_thickness_between_outermost_nuclei_Å": 6.75, "layer_strain_when_freed_percent": 0.0, "layer_spacing_in_the_crystal_Å": 9.82, "shortest_contact_between_layers_Å": 3.92}, "ground_state": {"method": "r²SCAN+rVV10", "program": "dft", "energy_above_hull_meV_per_atom": 0, "magnetic_order": "antiferromagnetic"}, "notes_on_the_results": {"notes": ["Where the edges lie is less sure than the gap, since other valleys may come close.", "In HSE06, by the DFT code, at the same positions and without spin–orbit coupling, the layer's gap is 0.58 eV. The crystal's gap in HSE06 is 0.48 eV.", "The cell given is the layer's magnetic one, with 2 times the area of its chemical cell.", "The remaining notes are on the crystal's structure and ground state.", "In r²SCAN+rVV10, a gap as narrow as this crystal's is often half the real one, or less."]}, "run_times": {"this_property": ["r²SCAN+rVV10 single point (10 atoms, 160 k-points, spin-polarised): 51 s on 4 vCPUs (Intel Xeon 6975P-C).", "r²SCAN+rVV10 single point, 6 runs (10 atoms, spin-polarised): from 9 s (40 k-points, cell with vacuum) to 16 s (160 k-points) on 16 vCPUs, summing to 78 s.", "r²SCAN+rVV10 relaxation in a fixed cell, 3 runs (10 atoms, 40 k-points, spin-polarised, cell with vacuum): from 10 s to 19 s (both of those: 4 steps) on 16 vCPUs, summing to 40 s.", "r²SCAN+rVV10 single point with band energies, 6 runs (10 atoms, 40 k-points, spin-polarised, cell with vacuum): from 12 s (bands at 30 k-points) to 19 s (bands at 79 k-points) on 16 vCPUs (AMD EPYC), summing to 89 s.", "HSE06 single point with band energies, 3 runs (10 atoms, spin-polarised): from 43 s (30 k-points, bands at 4 k-points) to 71 s (15 k-points, bands at 5 k-points, cell with vacuum) on 16 vCPUs, summing to 2.8 min.", "HSE06 single point with band energies (10 atoms, 15 k-points, bands at 5 k-points, spin-polarised, cell with vacuum): 31 s on 32 vCPUs (AMD EPYC).", "PBEsol+U single point, 4 runs (10 atoms, spin-polarised): from 5 s (8 k-points) to 20 s (6 k-points, cell with vacuum) on 4 vCPUs, summing to 37 s.", "PBEsol+U search for the lowest filling of the orbitals, 2 runs (10 atoms, spin-polarised, light settings): 21 s (8 k-points) and 26 s (6 k-points, cell with vacuum) on 4 vCPUs.", "Together these used 2.1 vCPU-hours."]}}